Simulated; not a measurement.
{"formula": "Gd3Ga5O12", "space_group": "Ia-3d", "property": "relaxed structure and ground state", "method": {"name": "B3LYP", "program": "dft", "in_general": "The crystal is relaxed with density functional theory in a plane-wave PAW code, using B3LYP, a hybrid functional that was fitted to molecules, with a fifth of exact exchange, with spin. DFT starts from a learned potential's guess (PET-MAD or PET-OMat) where that lies near the starting structure, and from the starting structure too where the guess goes far. A few collinear magnetic orders are tried wherever a moment survives, and the relaxation keeps the starting symmetry unless such an order lowers it. All this is at 0 K, for perfectly ordered crystals, without zero-point energy, spin–orbit coupling, a Hubbard U or long-range dispersion forces. Here r²SCAN relaxes each crystal first and searches its magnetic orders. B3LYP then relaxes it again on a coarser k-mesh, and its energy is corrected to the usual mesh by the change that r²SCAN shows between the two. In HSE06, where we tested it, that leaves an error of about 2 meV per atom in an insulator, and up to 20 in a metal. Where both functionals give a crystal no moments and a gap of over 0.15 eV, and r²SCAN shows that the coarser mesh displaces its structure, that is corrected in the same way."}, "values": {"volume_Å3_per_atom": 12.18, "density_g_per_cm3": 6.9, "formation_energy_eV_per_atom": -2.728, "band_gap_eV": 5.32, "least_direct_gap_eV": 5.32, "magnetic_order": "antiferromagnetic", "net_spin_moment_μB_per_formula_unit": 0.0, "largest_atomic_spin_moment_μB": 6.89}, "structure": {"cell": {"a": 12.492}, "sites": [["Gd", "24c", 0.125, 0, 0.25], ["Ga", "16a", 0, 0, 0], ["Ga", "24d", 0.375, 0, 0.25], ["O", "96h", 0.0284, 0.0531, 0.6497]], "relaxed_in": "B3LYP", "starting_structure": "a measured one from the Crystallography Open Database", "before_relaxation": {"space_group": "Ia-3d", "cell": {"a": 12.383}, "sites": [["Gd", "24c", 0.125, 0, 0.25], ["Ga", "16a", 0, 0, 0], ["Ga", "24d", 0.375, 0, 0.25], ["O", "96h", 0.0289, 0.0542, 0.6494]]}}, "measured": ["Measured at an unlisted temperature: a = 12.383 Å (Sawada, Journal of Solid State Chemistry, 1997; COD 9013458). The relaxed volume is 2.7% larger. In the measured cell, the relaxed fractional coordinates put every atom within 0.02 Å of its measured place."], "notes_on_the_results": {"notes": ["Relaxed Gd₃Ga₅O₁₂: space group Ia-3d, 80 atoms in the primitive cell, 12.18 Å³ per atom, 6.90 g/cm³", "Neighbours: Gd has 8 O (4 at 2.38 and 4 at 2.50 Å). Ga1 has 6 O at 2.02 Å [GaO₆ octahedron, angles 85 to 95°]. Ga2 has 4 O at 1.86 Å [GaO₄ tetrahedron, angles 99 to 115°]. O has 2 Ga at 1.86 and 2.02 Å (128° apart) and 2 Gd at 2.38 and 2.50 Å. The shortest Gd–Ga distance is 3.12 Å, Ga–Ga 3.49 Å and Gd–Gd 3.82 Å.", "Formation energy: −2.728 eV per atom, from ferromagnetic hcp Gd (space group P6_3/mmc), α-Ga (space group Cmce) and O₂ molecules.", "Magnetism: undecided, since the lowest states are too close to rank with confidence. One has a net moment of 7.0 μB per formula unit, and the results here are for another, which is antiferromagnetic, with no net moment. That doubt is from r²SCAN's search. Spins are opposed in 2/3 of the Gd–Gd pairs at 3.82 Å. The moments within atomic spheres, whose radii are about 0.4 of each atom's shortest bond and so grow with it, are Gd ±6.89 μB. r²SCAN searched the magnetic orders from 22 collinear starts, and its best with opposed spins was then relaxed in B3LYP, as were parallel spins. In B3LYP it lies 0.4 meV per Gd below them, which is too little to rank them. The order that can't be ranked against this one has a net moment. In r²SCAN itself, the best order with opposed spins lies 0.6 meV per Gd below parallel spins.", "r²SCAN had relaxed the crystal to 11.85 Å³ per atom.", "Band gap (B3LYP): 5.32 eV, direct, at Γ. On this structure r²SCAN's gap is 3.88 eV, and direct."]}, "run_times": {"this_calculation": ["The learned potential PET-OMat, first guess at the structure, which DFT may not use (80 atoms): 6 s on 4 vCPUs (AMD EPYC).", "r²SCAN single point, 30 runs (80 atoms, spin-polarised): from 44 s (2×2×2 k-mesh, light settings) to 6.0 min (4×4×4 k-mesh) on 16 vCPUs, summing to 64 min.", "r²SCAN single point, 2 runs (80 atoms, 2 k-points, spin-polarised): 1.7 to 2.0 min each on 4 vCPUs (AMD EPYC).", "r²SCAN relaxation (80 atoms, 3×3×3 k-mesh, spin-polarised, 5 steps): 4.8 min on 16 vCPUs (Intel Xeon).", "B3LYP single point, 5 runs (80 atoms, spin-polarised): from 7.8 min (2 k-points) to 13 min (4 k-points) on 32 vCPUs, summing to 52 min.", "PBEsol+U single point (80 atoms, 2×2×2 k-mesh, spin-polarised): 33 s on 16 vCPUs (AMD EPYC).", "PBEsol+U single point (80 atoms, 2×2×2 k-mesh, spin-polarised): 1.9 min on 4 vCPUs (AMD EPYC).", "B3LYP relaxation, 2 runs (80 atoms, 2 k-points, spin-polarised, 5 steps): 20 to 28 min each on 32 vCPUs.", "r²SCAN single point with band energies, 2 runs (80 atoms, 45 k-points, spin-polarised): 6.5 min (bands at 14 k-points) and 7.1 min (bands at 4 k-points) on 16 vCPUs (AMD EPYC).", "Together these used 76 vCPU-hours."]}}